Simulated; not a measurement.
{"material": "amorphous Zn₈₀Sn₂₀ oxide", "nominal_atomic_percent": {"O": 54.55, "Sn": 9.09, "Zn": 36.36}, "how_its_cells_were_made": "The learned potential PET-MAD-S 1.6 cooled 6 melts of about 99 atoms (starting temperature 3000 to 3600 K) at 70 to 220 K/ps, with its pressure corrected to DFT's, to 45% of their starting temperature, and then to 300 K in a few ps. VASP, in r²SCAN+rVV10 without spin, then relaxed each glass's atoms and volume at 0 K. Springs kept the hot anions from pairing. So fast a quench leaves more disorder than a real glass has, and the composition may really crystallise or unmix.", "cell": "Number 5 of 6. One cell's values scatter about the glass's.", "atoms_in_the_cell": {"O": 54, "Sn": 9, "Zn": 36}, "structure": {"method": "A learned potential's quench, last relaxed in r²SCAN+rVV10 by our DFT code.", "cubic_cell_side_angstrom": 10.643, "positions_angstrom": {"O": [[9.08, 4.29, 6.82], [2.47, 2.36, 9.34], [1.67, 1.84, 4.26], [6.43, 7.24, 7.37], [4.22, 9.41, 9.09], [2.05, 5.42, 0.46], [0.29, 7.29, 2.87], [6.03, 4.57, 7.11], [9.85, 7.51, 0.22], [0.19, 9.8, 3.95], [7.25, 1.16, 2.56], [0.07, 10.53, 9.99], [6.87, 9.88, 6.76], [4.62, 5.95, 2.3], [4.65, 0.86, 0.7], [5.72, 7.41, 4.49], [7.92, 6.93, 2.97], [4.98, 3.86, 10.21], [9.67, 3.96, 4.12], [8.49, 6.68, 5.81], [2.72, 5.01, 8.07], [1.34, 7.96, 8.82], [6.51, 2.07, 5.18], [2.6, 7.93, 4.0], [1.79, 2.33, 1.41], [0.66, 6.85, 6.17], [6.85, 6.64, 0.49], [3.59, 7.73, 6.81], [4.42, 10.41, 5.11], [5.13, 1.26, 8.12], [0.12, 2.06, 7.64], [7.98, 2.03, 7.34], [9.3, 1.19, 5.05], [7.98, 4.55, 9.26], [7.2, 3.82, 1.79], [10.01, 1.52, 2.17], [8.95, 6.92, 8.6], [8.63, 1.86, 10.15], [5.26, 9.04, 1.76], [9.99, 9.67, 7.1], [8.76, 9.71, 1.62], [4.27, 2.86, 3.34], [1.82, 4.58, 3.27], [7.16, 9.7, 10.03], [7.12, 4.44, 4.41], [1.31, 4.14, 5.96], [7.64, 9.57, 4.26], [2.01, 10.63, 6.9], [4.26, 6.47, 9.67], [0.13, 4.18, 9.32], [3.46, 2.67, 6.5], [3.75, 5.23, 5.12], [2.01, 9.64, 0.99], [9.77, 4.83, 1.42]], "Sn": [[8.41, 5.0, 2.89], [9.03, 0.12, 3.31], [9.23, 3.0, 8.64], [8.34, 2.94, 5.43], [1.81, 3.24, 7.68], [2.84, 3.42, 4.69], [7.21, 8.19, 5.68], [7.76, 5.72, 7.53], [6.04, 7.32, 2.26]], "Zn": [[0.55, 2.87, 3.01], [3.81, 0.75, 6.63], [3.91, 9.64, 0.36], [0.54, 8.0, 4.7], [7.94, 7.88, 10.07], [2.27, 6.4, 9.42], [8.84, 10.57, 10.39], [1.66, 8.89, 2.66], [6.22, 0.19, 4.88], [9.75, 5.67, 10.16], [10.35, 7.85, 7.61], [0.51, 0.22, 8.16], [3.08, 6.14, 3.48], [8.43, 2.37, 1.32], [0.84, 5.68, 1.96], [2.52, 6.14, 6.44], [4.05, 8.56, 5.1], [8.57, 0.21, 6.77], [2.64, 9.07, 7.86], [0.92, 0.43, 5.3], [4.63, 4.86, 8.51], [6.67, 4.7, 0.08], [4.03, 5.29, 0.61], [0.87, 0.77, 0.86], [10.4, 5.23, 5.59], [1.55, 3.58, 10.61], [0.66, 8.7, 10.47], [5.63, 5.44, 5.22], [5.91, 2.6, 7.04], [6.15, 2.78, 3.27], [9.34, 7.93, 2.03], [3.57, 1.86, 1.92], [4.88, 7.7, 8.37], [6.41, 10.55, 1.28], [4.35, 2.01, 9.76], [6.01, 10.24, 8.55]]}}, "density": {"method": "The volume that VASP's r²SCAN+rVV10 gave after the learned potential's quench.", "known_error": "It was 4% from the measured density (root mean square) in 45 oxide glasses and dense films.", "g_per_cm3": 5.9}, "thermal_conductivity": {"method": "Calculated by the harmonic theory of Allen and Feldman, in r²SCAN+rVV10 without spin, by our plane-wave PAW DFT code. That relaxed the cell's atoms again at its volume, to 0.003 eV/Å, and found its force constants by perturbation theory, at 500 eV and Γ. They were interpolated to 4×4×4 wavevectors, with the long-ranged forces of the Born charges. A mode's diffusivity sums its couplings to the others by the heat flux, and we gave that sum's delta function a Gaussian's standard deviation of 0.96 meV, which is four spacings of the lower half of the modes. The modes have Bose–Einstein statistics, and the structure is frozen at every temperature. Anharmonicity, the long free paths of sound waves, any electrons' heat and a film's interfaces are left out.", "known_error": "It usually reads low, and it failed its check on films. For about 55 bulk oxide glasses at room temperature, it gave a median 0.8 of the measured value, and 0.65 to 1.1 for eight in ten. About a quarter of those were measured as diffusivities, which we multiplied by our own heat capacities. For 19 oxide and nitride films the median was 0.8 too, but that range was 0.5 to 1.6, and it predicted the changes between one laboratory's films no better than assuming none. In–Zn and In–Ga–Zn oxides read 0.45 to 0.75, and no oxide of Hf or Zr could be checked. Other temperatures are nearly unchecked, and the cold values can be much lower still, as Si₃N₄'s was at 100 K.", "at_300_k_w_per_m_k": 0.781, "along_x_y_and_z_at_300_k_w_per_m_k": [0.731, 0.841, 0.77], "by_temperature_w_per_m_k": {"100 K": 0.467, "150 K": 0.594, "200 K": 0.68, "250 K": 0.74, "300 K": 0.781, "400 K": 0.83, "500 K": 0.857, "600 K": 0.872}}, "dielectric_response": {"method": "Perturbation theory in r²SCAN+rVV10 by our DFT code, on a shifted 2×2×2 mesh, with the ions' part from the harmonic modes at Γ. One soft mode can dominate that part in a cell.", "known_error": "These weren't themselves checked against measurements. In 356 oxide cells both constants were a median 2% above those of a method in VASP, whose static constant erred by about 25% against measured oxides. That one was 1.6 to 1.8 times too high for five of nine films with much La or Zr, and only 0.4 to 0.6 of the four highest measured constants, those of Nb₂O₅, SrTa₂O₆, LaLuO₃ and a bismuth borate.", "electronic_dielectric_constant": 4.35, "static_dielectric_constant": 12.8, "mean_born_charges_e": {"O": -2.06, "Sn": 3.89, "Zn": 2.13}}, "notes_on_the_results": {"remarks": ["2 of the 6 melts showed Bragg peaks at first, and ended amorphous only when cooled again, faster."]}, "run_times": ["r²SCAN+rVV10 relaxation, perturbation theory with a field and Allen–Feldman sums in our DFT code (99 atoms): 638 s on 16 vCPUs (AMD EPYC)."]}